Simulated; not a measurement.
{"formula": "ScZr2AlN", "space_group": "P4/mmm", "property": "relaxed structure and formation energy", "method": {"name": "r²SCAN", "program": "dft", "known_error": "On compounds other than oxides and halides in our tests, it missed measured formation enthalpies by 0.06 eV per atom and volumes by 1.6% on average. Its competing phases and elements may have used any of our builds. Put on one zero, their energies agreed within 0.13 meV per atom in nine of ten, but about one magnetic run in fifty ended in another state."}, "notes": ["A learned potential took the relaxation's first steps, and DFT finished it. No distortion of lower symmetry was looked for, except any that an order of spins or orbitals brings, so the crystal may be unstable against one.", "The hull is built from a list of measured and predicted phases of these elements, in the same method. Most of those were relaxed by a learned potential and then loosely by DFT, which in a few left the potential's cell as it was.", "In our tests the cohesive energies of 22 transition metals missed by 0.4 eV per atom on average, and a compound carries its elements' errors in proportion.", "The states at the Fermi level are averaged over about 0.1 eV.", "The formation energy is relative to hcp Sc (ferromagnetic in r²SCAN, unlike the real metal; the moments lower that metal by about 40 meV per Sc atom), ω-Zr (lower in r²SCAN than its usual form), fcc Al and N₂ molecules.", "Our list of phases has no other structure of this formula, so none was compared."], "values": {"formation_energy_eV_per_atom": -1.049, "energy_above_hull_meV_per_atom": 80, "cohesive_energy_eV_per_atom": 5.81, "band_gap_eV": 0.0, "states_at_fermi_level_per_eV_per_atom": 0.63, "unenhanced_sommerfeld_coefficient_mJ_per_K2_per_mol_of_atoms": 1.48, "density_g_per_cm3": 5.13, "volume_Å3_per_atom": 17.38, "magnetic_order": "none", "dimensions_of_bonding": 3, "is_polar": false, "nearest_neighbours_Å": {"Sc–N": 2.18, "Zr–N": 2.23, "Zr–Al": 3.12}, "neighbours": {"Sc": "2 N at 2.18 Å (180° apart), 8 Zr at 3.12 Å and 4 Al at 3.16 Å", "Zr": "2 N at 2.23 Å (180° apart), 4 Sc at 3.12 Å, 4 Al at 3.12 Å and 4 Zr at 3.16 Å", "Al": "8 Zr at 3.12 Å and 4 Sc at 3.16 Å [cuboctahedron]", "N": "2 Sc at 2.18 Å and 4 Zr at 2.23 Å [NSc₂Zr₄ octahedron]"}, "lowest_mixture_of_other_formulas": [{"formula": "Zr3AlN", "space_group": "Cmcm", "share_of_atoms": 0.667, "formation_energy_eV_per_atom": -1.095, "structure_is_from": "the Materials Project"}, {"formula": "Sc3AlN", "space_group": "Pm-3m", "share_of_atoms": 0.333, "formation_energy_eV_per_atom": -1.197, "structure_is_by_analogy": true}], "energy_above_that_mixture_meV_per_atom": 80}, "structure": {"cell": {"a": 4.464, "c": 4.362}, "sites": [["Sc", "1a", 0, 0, 0], ["Zr", "2e", 0, 0.5, 0.5], ["Al", "1c", 0.5, 0.5, 0], ["N", "1b", 0, 0, 0.5]], "relaxed_in": "r²SCAN", "before_relaxation": {"source": "a calculated one from the Alexandria database", "space_group": "P4/mmm", "cell": {"a": 4.488, "c": 4.374}, "sites": [["Sc", "1a", 0, 0, 0], ["Zr", "2e", 0, 0.5, 0.5], ["Al", "1c", 0.5, 0.5, 0], ["N", "1b", 0, 0, 0.5]]}}, "notes_on_the_results": {"notes": ["No lower state came from starting with parallel or opposed spins."]}, "run_times": {"relaxation_and_ground_state": ["The learned potential PET-MAD, first guess at the structure, which DFT may not use (5 atoms): 13 s on 4 vCPUs (AMD EPYC).", "r²SCAN single point, 13 runs: from 6 s (5 atoms, 392 k-points, light settings) to 18 s (10 atoms, 180 k-points, spin-polarised, light settings) on 4 vCPUs (AMD EPYC), summing to 2.2 min.", "r²SCAN relaxation (5 atoms, 432 k-points, 4 steps): 12 s on 4 vCPUs (AMD EPYC).", "r²SCAN single point with band energies (5 atoms, 490 k-points, bands at 249 k-points): 11 s on 4 vCPUs (AMD EPYC).", "Together these used 11 vCPU-minutes."]}}